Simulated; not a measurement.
{"material": "R-3m PdCoO₂(01-12) on P6₃/mmc Cr₂AlC(10-10)", "family": "joints between two conductors", "design": {"substrate": "Cr2AlC", "film": "PdCoO2", "fit": 1}, "method": "One abrupt interface between two stoichiometric slabs in vacuum, at 0 K, with the film strained to the substrate. Indices are on the axes of each space group's standard setting. Each crystal was relaxed beforehand in r²SCAN+rVV10 in VASP. The learned potential PET-MAD ranked its faces and endings, and with D3 chose the arrangement, and but for magnetic metals and some other magnets set the film's thinning and inner displacements and each slab's far face, which DFT holds as they are. r²SCAN+rVV10 in our DFT code (PAW, 480 eV, dipole correction) relaxed up to 6 Å on each side of the interface, and the same atoms of each slab alone, for up to three pairs of endings. The values are those of the pair with the highest work of separation less the cost of its two cuts, which is the potential's less what the bare slabs gain in DFT.", "check_against_measurements": {"summary": "The works were compared with published values for 30 pairs. The 6 pairs of solid elements, whose values rest on estimated surface energies, were 0.27 J/m² off (root mean square), but the 24 of a metal on a carbide, nitride or boride, mostly measured as liquid drops and then raised by 28% (the median by which the solid metals' calculated surface energies exceed their liquids' measured surface tensions), were 1.3 J/m² too high on average, and their differences hardly beat predicting none (1.15 against 1.26 J/m²). The work functions of 41 faces, nearly all of elements, were 0.31 eV off, and 0.11 eV too low on average. Works between other compounds, and the distance, are unchecked. About a fifth of the library was added after this comparison: most of its magnets, ordered alloys and semimetals, every crystal of over 24 atoms, and those with Pr, Nd or a noble gas.", "properties": {"work of separation": {"bar": "missed, with an error in a change of 1.18 J/m², against a bar of 0.45 and 1.44 for predicting no change", "least_change_taken_as_resolved": "1.45 J/m²"}, "contact potential": {"bar": "missed, with an error in a change of 0.41 eV, against a bar of 0.30 and 0.82 for predicting no change", "least_change_taken_as_resolved": "0.45 eV"}}}, "warnings": ["Cr₂AlC is taken to have no magnetic order, and so has no spin here, whether or not r²SCAN would give it a moment.", "Nothing tests how far the two crystals would react in time, or whether this interface could be grown. Other faces, endings or oxygen contents can give very different values."], "substrate": {"formula": "Cr2AlC", "space_group": "P6_3/mmc", "lattice_lengths_A": [2.824, 2.824, 12.603], "face": "(10-10)", "cells_in_the_ending": 1, "outer_planes_before_relaxing": "Al, Cr₂ at 0.8 Å, C₂ at 1.6 Å, Cr₂Al at 2.4 Å", "on_the_relaxed_bare_face": "each element's outermost atom lies at a depth of 0.0 Å for Al, 1.0 Å for Cr and 1.4 Å for C", "bare_work_function_eV": 4.44}, "film": {"formula": "PdCoO2", "space_group": "R-3m", "lattice_lengths_A": [2.817, 2.817, 17.74], "face": "(01-12)", "cells_in_the_ending": 1, "outer_planes_before_relaxing": "O, PdCo at 0.5 Å, O at 1.1 Å, O at 2.4 Å", "on_the_relaxed_bare_face": "each element's outermost atom lies at a depth of 0.0 Å for O, 0.5 Å for Co and 0.5 Å for Pd", "note": "The lattice lengths are the unstrained crystal's, and the bare levels the strained film's.", "bare_work_function_eV": 5.03}, "fit": "2 cells of PdCoO₂(01-12) on 1 of Cr₂AlC(10-10), with [2-1-10] along [1-210], in 35.6 Å² and 80 atoms; the film is strained by +2.8% and +0.3% in the plane and −1.1% along its normal", "values": {"work_of_separation_J_per_m2": 2.49, "shortest_distance_across_A": 1.89, "contact_potential_eV": 0.59}, "standard_errors": {}, "definitions": {"work_of_separation_J_per_m2": "The energy to part the interface into two relaxed slabs, with the film still strained.", "shortest_distance_across_A": "The shortest distance between an atom of the substrate and one of the film.", "contact_potential_eV": "The film's work function less the substrate's, on the bare faces that join."}, "search": ["the learned potential PET-MAD, with D3's dispersion, relaxed 32 placings, and has a work of separation of 2.55 J/m² for this one", "Cr₂AlC ends, before relaxing and in one cell of its face, in Al, Cr₂ at 0.8 Å, C₂ at 1.6 Å, Cr₂Al at 2.4 Å", "PdCoO₂ ends, before relaxing and in one cell of its face, in O, PdCo at 0.5 Å, O at 1.1 Å, O at 2.4 Å"], "other_endings": [], "bonding": "shortest distance across 1.89 Å (O–Cr, the film's atom first); contacts within 1.17 times their covalent radii and 0.7 Å of both atoms' shortest: O–Cr 5.6 per nm² at 1.89–1.93 Å, Co–Al 2.8 per nm² at 2.51 Å, Pd–Al 5.6 per nm² at 2.54 Å", "structure": {"cell_A": [[2.824, 0.0, 0.0], [0.0, 12.603, 0.0], [0.0, 0.0, 38.4]], "symbols": "Al Cr Cr C C Cr Cr Al Cr Cr Al C C Cr Cr Al Cr Cr Al C C Cr Cr Al Cr Cr Al C C Cr Cr Al Cr Cr Al C C Cr Cr Al O Co Pd O O Co Pd O O Co Pd O O Co Pd O O Co Pd O O Co Pd O O Co Pd O O Co Pd O O Co Pd O O Co Pd O", "substrate_atoms": 40, "positions_from_the_learned_potential_A": [[0.0, 9.45, 7.22], [1.41, 7.42, 8.12], [1.41, 11.49, 8.12], [2.82, 0.09, 8.56], [0.0, 6.22, 8.56], [1.41, 5.28, 9.51], [1.41, 1.02, 9.51], [1.41, 9.45, 9.58], [0.0, 7.34, 10.3], [0.0, 11.56, 10.3], [2.82, 3.15, 10.18], [1.41, 0.04, 11.12], [1.41, 6.26, 11.12], [0.0, 5.21, 11.94], [0.0, 1.1, 11.94], [2.82, 9.45, 11.95], [1.41, 7.36, 12.74], [1.41, 11.54, 12.74], [1.41, 3.15, 12.72], [0.0, 0.0, 13.54], [0.0, 6.3, 13.54], [1.41, 5.23, 14.35], [1.41, 1.07, 14.36], [1.41, 9.45, 14.37], [0.0, 7.39, 15.13], [0.0, 11.52, 15.14], [2.82, 3.15, 15.14], [1.41, 12.59, 15.96], [1.41, 6.32, 15.96], [0.0, 5.26, 16.82], [2.82, 1.04, 16.83], [2.82, 9.46, 16.85], [1.41, 7.38, 17.5], [1.41, 11.56, 17.52], [1.41, 3.15, 17.53], [2.82, 12.42, 18.46], [2.82, 6.48, 18.44], [1.41, 5.4, 19.15], [1.41, 0.9, 19.19], [2.82, 3.16, 19.8], [1.41, 11.62, 31.18], [2.82, 10.54, 30.69], [1.41, 0.93, 30.66], [1.41, 9.27, 30.31], [2.82, 10.85, 28.88], [1.41, 9.67, 28.43], [2.82, 0.22, 28.39], [2.82, 8.5, 27.93], [1.41, 10.11, 26.59], [2.82, 8.94, 26.09], [1.41, 12.08, 26.09], [1.41, 7.76, 25.58], [2.82, 9.36, 24.24], [1.41, 8.2, 23.73], [2.82, 11.34, 23.77], [2.82, 0.7, 23.3], [1.41, 8.64, 21.84], [2.82, 1.17, 21.39], [1.41, 10.65, 21.4], [1.41, 0.04, 20.87], [1.41, 5.32, 31.18], [2.82, 4.24, 30.69], [1.41, 7.24, 30.66], [1.41, 2.97, 30.31], [2.82, 4.55, 28.88], [1.41, 3.37, 28.43], [2.82, 6.53, 28.39], [2.82, 2.19, 27.93], [1.41, 3.81, 26.59], [2.82, 2.63, 26.09], [1.41, 5.78, 26.09], [1.41, 1.45, 25.62], [2.82, 3.07, 24.27], [1.41, 1.87, 23.79], [2.82, 5.05, 23.81], [2.82, 7.02, 23.24], [1.41, 2.32, 21.97], [2.82, 7.44, 21.41], [1.41, 4.35, 21.55], [1.41, 6.28, 20.87]], "relaxed_positions_A": [[0.0, 9.45, 7.22], [1.41, 7.42, 8.12], [1.41, 11.49, 8.12], [2.82, 0.09, 8.56], [0.0, 6.22, 8.56], [1.41, 5.28, 9.51], [1.41, 1.02, 9.51], [1.41, 9.45, 9.58], [0.0, 7.34, 10.3], [0.0, 11.56, 10.3], [2.82, 3.15, 10.18], [1.41, 0.04, 11.12], [1.41, 6.26, 11.12], [0.0, 5.21, 11.94], [0.0, 1.1, 11.94], [2.82, 9.45, 11.95], [1.41, 7.36, 12.74], [1.41, 11.54, 12.74], [1.41, 3.15, 12.72], [0.0, 0.0, 13.54], [0.0, 6.3, 13.54], [1.41, 5.23, 14.36], [1.41, 1.07, 14.37], [1.41, 9.45, 14.4], [0.0, 7.37, 15.14], [0.0, 11.53, 15.14], [2.82, 3.15, 15.17], [1.41, 12.58, 15.98], [1.41, 6.31, 15.99], [0.0, 5.26, 16.85], [2.82, 1.04, 16.84], [2.82, 9.46, 16.9], [1.41, 7.38, 17.52], [1.41, 11.54, 17.54], [1.41, 3.15, 17.59], [2.82, 12.44, 18.48], [2.82, 6.48, 18.49], [1.41, 5.42, 19.19], [1.41, 0.92, 19.2], [2.82, 3.17, 19.87], [1.41, 11.58, 31.17], [2.82, 10.5, 30.68], [1.41, 0.9, 30.66], [1.41, 9.24, 30.3], [2.82, 10.82, 28.88], [1.41, 9.64, 28.42], [2.82, 0.19, 28.38], [2.82, 8.46, 27.93], [1.41, 10.08, 26.58], [2.82, 8.9, 26.09], [1.41, 12.05, 26.09], [1.41, 7.72, 25.58], [2.82, 9.36, 24.25], [1.41, 8.2, 23.73], [2.82, 11.33, 23.78], [2.82, 0.67, 23.3], [1.41, 8.65, 21.86], [2.82, 1.18, 21.4], [1.41, 10.66, 21.41], [1.41, 0.05, 20.88], [1.41, 5.28, 31.17], [2.82, 4.2, 30.68], [1.41, 7.2, 30.66], [1.41, 2.94, 30.3], [2.82, 4.51, 28.88], [1.41, 3.33, 28.42], [2.82, 6.49, 28.38], [2.82, 2.16, 27.93], [1.41, 3.77, 26.58], [2.82, 2.6, 26.09], [1.41, 5.75, 26.09], [1.41, 1.41, 25.62], [2.82, 3.05, 24.27], [1.41, 1.85, 23.79], [2.82, 5.06, 23.83], [2.82, 7.02, 23.24], [1.41, 2.33, 21.99], [2.82, 7.46, 21.41], [1.41, 4.38, 21.61], [1.41, 6.29, 20.91]], "largest_force_eV_per_A": 0.041}, "run_times": ["structure search with the learned potential PET-MAD and D3 (80 atoms): 219 s on 16 vCPUs (AMD EPYC).", "r²SCAN+rVV10 relaxation of a slab in our DFT code, 3 runs (40 to 80 atoms): 40 to 177 s each on 16 vCPUs (AMD EPYC).", "r²SCAN+rVV10 single point of a slab in our DFT code, 3 runs (40 to 80 atoms): 44 to 221 s each on 16 vCPUs (AMD EPYC, Intel Xeon)."]}